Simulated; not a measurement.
{"material": "amorphous Sb₃₀P₈Te₆₂", "nominal_atomic_percent": {"P": 8.0, "Sb": 30.0, "Te": 62.0}, "how_its_cells_were_made": "A learned potential (a NEP) cooled 6 melts of about 100 atoms (starting temperature 1200 K) at 0.7 to 6.3 K/ps, under 0.3 GPa, and another, PET-MAD, annealed them. VASP, in r²SCAN+rVV10 without spin, then relaxed each glass's atoms and volume at 0 K. The melts were cooled under a load, which was chosen to bring six trial glasses near their measured densities. So fast a quench leaves more disorder than a real glass has, and the composition may really crystallise or unmix.", "remarks": ["Some of these results are doubtful; see the notes after them."], "cell": "Number 1 of 5. One cell's values scatter about the glass's.", "atoms_in_the_cell": {"P": 8, "Sb": 30, "Te": 62}, "structure": {"method": "A learned potential's quench, last relaxed in r²SCAN+rVV10 by our DFT code.", "cubic_cell_side_angstrom": 15.064, "positions_angstrom": {"P": [[5.06, 12.35, 5.49], [3.19, 10.78, 13.31], [0.6, 2.88, 6.04], [1.09, 11.44, 13.22], [13.97, 6.02, 6.14], [1.4, 1.57, 7.72], [14.94, 4.46, 7.41], [0.32, 10.84, 11.25]], "Sb": [[8.6, 5.63, 11.07], [4.67, 8.45, 1.2], [7.31, 13.15, 15.03], [12.71, 1.84, 12.64], [12.12, 5.38, 8.35], [6.45, 5.11, 3.53], [8.36, 9.87, 3.02], [8.63, 2.14, 4.97], [13.04, 13.16, 1.38], [2.4, 2.34, 11.28], [8.54, 2.04, 13.26], [3.27, 12.56, 3.56], [2.08, 9.31, 10.06], [10.22, 10.02, 14.42], [5.85, 8.71, 11.72], [1.36, 14.06, 13.19], [5.6, 14.53, 11.55], [7.47, 9.84, 7.26], [14.83, 12.92, 9.61], [3.0, 0.56, 5.94], [12.01, 15.06, 4.78], [14.81, 5.3, 11.79], [2.11, 5.72, 7.74], [13.15, 8.81, 2.84], [7.73, 14.14, 7.26], [12.1, 1.18, 8.7], [4.77, 1.73, 15.04], [13.11, 9.45, 11.22], [10.35, 6.19, 4.43], [0.97, 0.82, 2.44]], "Te": [[14.13, 14.88, 7.28], [7.0, 1.25, 9.02], [2.0, 9.39, 1.15], [9.29, 3.9, 2.85], [5.43, 2.29, 12.27], [2.67, 4.12, 5.34], [1.1, 13.79, 4.95], [1.62, 10.15, 3.77], [5.76, 5.28, 10.35], [15.02, 7.25, 9.57], [5.16, 14.83, 2.7], [4.33, 13.72, 7.53], [11.74, 3.08, 6.64], [6.34, 4.47, 6.27], [5.69, 10.8, 2.43], [10.6, 14.1, 7.5], [10.47, 8.5, 8.35], [14.74, 6.52, 2.08], [8.42, 5.0, 13.89], [1.43, 2.52, 14.99], [2.8, 4.94, 1.57], [7.6, 12.0, 9.11], [8.27, 14.05, 12.46], [12.4, 11.13, 8.78], [11.64, 5.02, 11.33], [8.77, 8.47, 11.23], [7.68, 7.54, 4.69], [1.45, 11.4, 7.82], [12.78, 12.42, 4.11], [9.35, 5.91, 7.87], [14.23, 9.82, 6.93], [0.92, 13.33, 1.18], [13.37, 10.38, 0.47], [4.44, 13.82, 14.09], [7.34, 10.38, 13.95], [2.74, 8.3, 12.87], [11.57, 6.31, 13.98], [8.82, 11.42, 5.34], [9.23, 2.41, 10.22], [11.3, 11.43, 12.24], [9.91, 12.2, 1.14], [2.5, 5.06, 12.35], [5.14, 7.64, 9.09], [2.24, 14.3, 10.43], [5.23, 4.71, 0.14], [3.4, 3.04, 8.68], [7.4, 1.21, 0.87], [3.96, 6.86, 3.45], [10.76, 7.55, 1.95], [13.41, 4.91, 3.91], [4.72, 10.06, 6.39], [10.82, 1.34, 14.74], [11.69, 8.67, 5.75], [13.53, 14.2, 12.84], [13.25, 1.24, 2.32], [5.8, 2.05, 4.53], [9.46, 14.95, 3.44], [14.04, 7.61, 13.65], [0.83, 7.55, 5.58], [14.75, 2.69, 10.31], [14.0, 3.66, 14.48], [4.35, 11.23, 11.07]]}}, "density": {"method": "The volume that VASP's r²SCAN+rVV10 gave after the learned potential's quench.", "known_error": "It was about 4% under the measured density in 32 chalcogenide glasses and films.", "g_per_cm3": 5.74}, "thermal_conductivity": {"method": "Calculated by the harmonic theory of Allen and Feldman, in r²SCAN+rVV10 without spin, by our plane-wave PAW DFT code. That relaxed the cell's atoms again at its volume, to 0.003 eV/Å, and found its force constants by perturbation theory, at 300 eV and Γ. They were interpolated to 4×4×4 wavevectors. The long-ranged forces of the Born charges are left out in this cell, where the filled and empty levels at that k-point, which may be a defect's, lie within 0.5 eV, and the levels there are smeared by 0.05 eV. A mode's diffusivity sums its couplings to the others by the heat flux, and we gave that sum's delta function a Gaussian's standard deviation of 0.28 meV, which is four spacings of the lower half of the modes. The modes have Bose–Einstein statistics, and the structure is frozen at every temperature. Anharmonicity, the long free paths of sound waves, any electrons' heat and a film's interfaces are left out.", "known_error": "It usually reads low, and it failed its check on changes. For about 35 chalcogenide glasses and films at room temperature, it gave a median of about 0.75 of the measured value, and 0.6 to 1.15 for eight in ten. Most bulk selenides read about 0.7, as did Ge₂Sb₂Te₅, the best-measured film, while one laboratory's films and two Te-rich glasses mostly read high. It followed the changes among bulk Ge–Ga–Se glasses, but among like tellurides it did worse than assuming none. Other temperatures are unchecked, and many such glasses soften or crystallise below 600 K.", "cautions": ["Some of these results are doubtful; see the notes after them."], "at_300_k_w_per_m_k": 0.176, "along_x_y_and_z_at_300_k_w_per_m_k": [0.196, 0.173, 0.158], "by_temperature_w_per_m_k": {"100 K": 0.164, "150 K": 0.171, "200 K": 0.174, "250 K": 0.175, "300 K": 0.176, "400 K": 0.176, "500 K": 0.177, "600 K": 0.177}, "notes_on_the_results": {"cautions": ["In this cell, some interpolated modes away from Γ are imaginary, and are left out."]}}, "notes_on_the_results": {"remarks": ["3 of the 6 melts showed Bragg peaks at first, and ended amorphous only when cooled again, faster.", "1 of the 6 melts ended with crystallites or stacked layers, and is left out."]}, "run_times": ["r²SCAN+rVV10 relaxation, perturbation theory and Allen–Feldman sums in our DFT code (100 atoms): 3,180 s on 16 vCPUs (AMD EPYC)."]}